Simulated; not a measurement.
{"formula": "In6S7", "space_group": "P2_1/m", "property": "vacancy", "of": {"defect": "S vacancy", "site": ["S", "2e", 0.7511, 0.25, 0.324], "charge": 0}, "method": {"name": "r²SCAN supercell, relaxed in a fixed cell", "program": "dft", "known_error": "In 25 pure metals the vacancy's energy was 0.3 eV from the measured one on average and up to 1.1 eV off, and five vacancies other than O's in compounds with a gap were 0.2 to 1.1 eV too low; no alloy or metallic compound was checked, and of magnetic compounds only two oxides, whose O vacancies were 0.3 and 0.9 eV too high."}, "notes": ["It is in a supercell of 78 atoms that repeats every 10.0 Å.", "In the compound the chemical potential of S is at most its element's, and wherever it is lower, the vacancy costs less by as much.", "Only the neutral defect was calculated, though in a crystal with a gap a charged one may cost less.", "An element's sites are numbered in the order in which the structure lists them."], "caution": "The crystal's structure or ground state is in some doubt; see the notes after the results.", "structure": {"cell": {"a": 9.168, "b": 3.906, "c": 17.39, "beta": 101.98}, "sites": [["In", "2e", 0.0239, 0.25, 0.1035], ["In", "2e", 0.0711, 0.25, 0.6238], ["In", "2e", 0.327, 0.25, 0.9689], ["In", "2e", 0.4719, 0.25, 0.7768], ["In", "2e", 0.6442, 0.25, 0.4531], ["In", "2e", 0.8172, 0.25, 0.6875], ["S", "2e", 0.1163, 0.25, 0.8485], ["S", "2e", 0.1671, 0.25, 0.4971], ["S", "2e", 0.2381, 0.25, 0.2286], ["S", "2e", 0.537, 0.25, 0.0894], ["S", "2e", 0.5583, 0.25, 0.5898], ["S", "2e", 0.7511, 0.25, 0.324], ["S", "2e", 0.8313, 0.25, 0.9675]], "relaxed_in": "r²SCAN", "starting_structure": "a measured one from the Crystallography Open Database"}, "values": {"formation_energy_with_its_atom_put_in_its_element_eV": 2.09, "the_same_with_no_atom_moved_eV": 2.97, "element_as": "orthorhombic S₈ (space group Fddd)", "change_of_net_moment_muB": 0.0}, "ground_state": {"method": "r²SCAN", "program": "dft", "energy_above_hull_meV_per_atom": 23, "magnetic_order": "none"}, "notes_on_the_results": {"notes": ["Of the sites that DFT relaxed, the cheapest is S6.", "Relaxing moves the nearest atoms: 5 In by between 0.95 Å inwards and 0.42 Å outwards. That counts only the distance from the site, and the whole move is up to 1.49 Å. The distances that shorten by 0.4 Å or more, to under 3.6 Å, are 2 In–In from 3.91 to 3.02 Å, 2 In–S from 3.32 to 2.83 Å and 1 In–In from 4.06 to 3.40 Å.", "The crystal's gap in r²SCAN is 0.46 eV, and the vacancy leaves no level deep in it, and no free electrons or holes. Its filled levels lie in the valence band or near it, so any electrons that it frees lie that low, which doesn't rule out a deep donor.", "A learned potential (PET-OMat) gave DFT its first guesses. It also pushed the atoms around this vacancy to look for other minima, and the lowest that it reached in that way led DFT to a higher form. Also relaxed: S4, 0.06 eV higher (its largest move is In's 0.68 Å and its shortest new contact is In–S at 3.27 Å); S6 from the undistorted crystal, 0.07 eV higher (its largest move is In's 0.62 Å and its shortest new contact is In–In at 3.00 Å); S1 from a pushed guess, 0.10 eV higher (its largest move is In's 0.65 Å and its shortest new contact is In–In at 2.91 Å); S1 from the undistorted crystal, 0.12 eV higher; S1 from its first guess, 0.23 eV higher; S3, 0.24 eV higher; S2, 0.29 eV higher; S7 from a pushed guess, 0.38 eV higher; S6 from a pushed guess, 0.61 eV higher; S5 from a pushed guess, 0.70 eV higher; S7 from its first guess, 0.82 eV higher; S5 from its first guess, 1.05 eV higher.", "The remaining notes are on the crystal's structure and ground state.", "In r²SCAN, a gap as narrow as this crystal's is often half the real one, or less."]}, "run_times": {"this_property": ["The learned potential PET-OMat, relaxations of a supercell with a vacancy (77 atoms, 7 defect positions): 1.8 min on 16 vCPUs (AMD EPYC).", "r²SCAN relaxation in a fixed cell, 21 runs (8 k-points): from 58 s (77 atoms, 6 steps) to 2.9 min (77 atoms, 19 steps) on 16 vCPUs (AMD EPYC), summing to 31 min.", "r²SCAN single point, 53 runs: from 18 s (26 atoms, 72 k-points) to 1.7 min (77 atoms, 24 k-points) on 16 vCPUs (AMD EPYC), summing to 55 min.", "r²SCAN single point (26 atoms, 24 k-points): 23 s on 4 vCPUs (AMD EPYC).", "Together these used 24 vCPU-hours.", "Its runs, timed or not, include those on the perfect crystal, but not any shared ones behind its element's energy."]}}